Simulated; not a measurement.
{"formula": "BaSnSi3O9", "space_group": "P-6c2", "property": "vacancy", "of": {"defect": "O vacancy", "site": ["O", "12l", 0.0873, 0.41, 0.1144], "charge": 0}, "method": {"name": "r²SCAN supercell, relaxed in a fixed cell", "program": "dft", "known_error": "In 25 pure metals the vacancy's energy was 0.3 eV from the measured one on average and up to 1.1 eV off, and O's in twelve oxides 0.8 eV and up to 1.9; no alloy or metallic compound was checked, and of magnetic compounds only two oxides, whose O vacancies were 0.3 and 0.9 eV too high."}, "notes": ["It is in a supercell of 84 atoms that repeats every 11.7 Å.", "In the compound the chemical potential of O is at most its element's, and wherever it is lower, the vacancy costs less by as much.", "Only the neutral defect was calculated, though in a crystal with a gap a charged one may cost less.", "An element's sites are numbered in the order in which the structure lists them.", "The values leave out spin–orbit coupling.", "The remaining notes are on the crystal's structure and ground state.", "The gap in r²SCAN is typically 20 to 30% too narrow, by our tests."], "values": {"formation_energy_with_its_atom_put_in_its_element_eV": 5.35, "the_same_with_no_atom_moved_eV": 5.98, "element_as": "O₂ molecules", "change_of_net_moment_muB": 0.0}, "structure": {"cell": {"a": 6.753, "c": 9.888}, "sites": [["Ba", "2a", 0, 0, 0], ["Sn", "2c", "1/3", "2/3", 0], ["Si", "6k", 0.4479, 0.0503, 0.25], ["O", "6k", 0.4173, 0.2774, 0.25], ["O", "12l", 0.0873, 0.41, 0.1144]], "relaxed_in": "r²SCAN", "starting_structure": "a measured one from the Crystallography Open Database"}, "ground_state": {"method": "r²SCAN", "program": "dft", "energy_above_hull_meV_per_atom": 0, "magnetic_order": "none"}, "notes_on_the_results": {"notes": ["Of the sites that DFT relaxed, the cheapest is O2.", "Relaxing moves the nearest atom, Si, by 0.21 Å inwards. The only distance that shortens by 0.4 Å or more, to under 3.6 Å, is Si–Sn, from 3.38 to 2.84 Å.", "The crystal's gap in r²SCAN is 4.66 eV, and the vacancy leaves 2.0 electrons in it, about 0.8 eV above the valence band.", "A learned potential (PET-OMat) gave DFT its first guesses, and found no other low minimum by pushing the atoms around this vacancy. From the undistorted crystal, DFT reached the same energy. Also relaxed: O1, 0.56 eV higher (its largest move is Si's 0.25 Å, its shortest new contact is Si–Si at 2.53 Å and its highest filled level lies about 0.6 eV above the valence band)."]}, "run_times": {"this_property": ["The learned potential PET-OMat, relaxations of a supercell with a vacancy (83 atoms, 2 defect positions): 2.4 min on 16 vCPUs (AMD EPYC).", "r²SCAN relaxation in a fixed cell, 4 runs (9 k-points): from 38 s (84 atoms, 5 steps) to 76 s (83 atoms, 7 steps) on 16 vCPUs (AMD EPYC), summing to 3.8 min.", "r²SCAN single point, 9 runs (83 atoms): from 29 s (9 k-points) to 62 s (9 k-points, spin-polarised) on 16 vCPUs (AMD EPYC), summing to 6.9 min.", "r²SCAN single point, 2 runs (28 atoms): 16 s (3×3×3 k-mesh) and 19 s (48 k-points) on 4 vCPUs (AMD EPYC).", "Together these used 3.5 vCPU-hours.", "Its runs, timed or not, include those on the perfect crystal, but not any shared ones behind its element's energy."]}}